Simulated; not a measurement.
{"step": "B2* → 2 B*", "face": "Mo(110)", "about": "Part of a survey of atoms and small clusters of C, B, Si and P, some with N or O, which a precursor or co-reactant might leave in the thermal atomic layer deposition of Mo on itself. The slab was cut from the crystal at rev-vdW-DF2's lattice (a = 3.149 Å), and is 6.7 Å thick, with its lowest 50% of atoms held. In rev-vdW-DF2's tests of this slab with Cl, CO and an adatom, a finer k-mesh than the energies' moved an energy of adsorption by up to 0.03 eV (1.5%), a wider cell (where the site was the same) by 0.02 eV (0.8%), and more held layers by 0.02 eV (0.9%), where the percentages are of those energies' mean size. ", "method": "Plane-wave PAW DFT in our DFT code. rev-vdW-DF2 made the structures and vibrations, from starts that learned potentials proposed, and r²SCAN+rVV10, optB88-vdW and RPBE are single points on those structures. optB88-vdW is close kin to rev-vdW-DF2, so their agreement shows little, and RPBE has no dispersion, so it binds large fragments too weakly. A star marks what is adsorbed. Each fragment is alone in its cell on a clean face, where a film that grows is crowded and rough. Energies are electronic, with no zero-point energy unless they say so. The slab is Mo64, with its lowest 32 atoms held, in a cell of 1.12 nm² by 22.5 Å, with a dipole correction. Its k-mesh is 2×2 shifted for structures and 3×3 for energies, which are extrapolated from a Gaussian smearing of 0.2 eV. Each energy had a search for lower electronic states. rev-vdW-DF2's also tested for a magnet, and the other methods have spin only where it found one. Wavenumbers are with the slab held still, so by the reduced mass the stretch of a bond to one of its atoms is too low, by up to about half where that atom is much the lighter. Reactants and products are each at their lowest found, and apart, from runs that aren't among those timed here. Atoms count as bonded within 1.22 times the sum of their covalent radii plus 0.1 Å, and hollows of different stacking aren't told apart.", "search": "The learned potential PET-MAD began 18 scans and 40 guesses with the bonds half made, and refined the lowest, which it also tried at 24 other places. Another learned potential climbed from 32 copies of the lowest tops. DFT tried 3 of the lowest paths, and a lower one may exist. Moves between sites and conformers are taken to be faster than the step. One calculator jumped between all these structures, which is the likely cause of any warning on its trajectory's energy.", "known_errors": ["Against 15 barriers of small molecules on Ru, Rh, Ir and NiAl, derived from measurements (three are those of functionals that match molecular beams, one of them RPBE), the mean absolute error was 0.41 eV (46% of the mean size) in rev-vdW-DF2, 0.50 (55%) in r²SCAN+rVV10, 0.35 (39%) in optB88-vdW and 0.16 (18%) in RPBE. On average rev-vdW-DF2 put the 7 from the gas 0.56 eV (77%) too low, the 5 splittings on the surface 0.29 eV (31%) too low and the 3 recombinations 0.28 eV (22%) too high. In rev-vdW-DF2, 29 differences between them of over 0.2 eV (0.87 on average) were 58% off, and 86% had the right sign. So rev-vdW-DF2 missed our pass mark (0.2 eV and 25%, with differences under 50% off and 85% right in sign). RPBE met it. Trends between faces are barely tested. No measured case had a halogen, a precursor or a large ligand, or was on Mo or a silicide.", "No measured case had B, Si, P, a bare cluster or a C–C scission, and the error in an energy of formation grows with each atom.", "A random 162 steps were searched again on PET-MAD alone, about three times as hard and from another seed. In rev-vdW-DF2 its top was over 0.1 eV lower (about 14% of a typical barrier) in 24, and that much higher in 11. Only 10 of the lower ones were converged saddles that lead to the products, and those were at most 0.5 eV lower.", "As a test of the program alone, VASP made r²SCAN+rVV10 single points on the same structures for 1099 steps of smaller fragments without spin. Its barriers differed from our DFT code's by a mean 0.004 eV (0.6% of their mean size), and by at most 0.03."], "outcome": "The top is a saddle that was converged on DFT's forces, with a negative curvature along its mode. DFT relaxations from its two sides gave the structures before and after it. Those could stop at 0.05 eV/Å, so either may be a shelf and no true minimum.", "top_above_the_reactants_eV": {"rev-vdW-DF2": 0.51, "r²SCAN+rVV10": 0.47, "optB88-vdW": 0.56, "RPBE": 0.51, "range": "0.09 eV, 18% of their mean size (0.09 eV without RPBE)"}, "reaction_energy_eV": {"rev-vdW-DF2": 0.3, "r²SCAN+rVV10": 0.21, "optB88-vdW": 0.33, "RPBE": 0.27, "range": "0.12 eV, 43% of their mean size (0.12 eV without RPBE)", "signs": "agree"}, "rates": {"about": "By transition-state theory, at kT/h over the highest in free energy of the top and the two sides, with no tunnelling, diffusion or count of equivalent paths. Where two fragments meet, a constant is per site, and is to be multiplied by both coverages. The adsorbate's atoms vibrate harmonically on a rigid slab, with imaginary modes and those under 50 cm⁻¹ raised to that, which understates the entropy of what is loosely bound.", "°C": [200, 300, 400], "forward": {"rev-vdW-DF2_zero_point_change_to_the_top_eV": -0.06, "rev-vdW-DF2_prefactor_over_the_top_at_300_°C_per_s": "1.0e+13", "log10_rate_constant_per_s": {"rev-vdW-DF2": [8.1, 9.0, 9.7], "r²SCAN+rVV10": [8.5, 9.4, 10.0], "optB88-vdW": [7.6, 8.6, 9.3], "RPBE": [8.2, 9.1, 9.7], "range": [0.9, 0.8, 0.7], "range_without_RPBE": [0.9, 0.8, 0.7]}}, "backward": {"rev-vdW-DF2_zero_point_change_to_the_top_eV": -0.02, "rev-vdW-DF2_prefactor_over_the_top_at_300_°C_per_s": "6.5e+12", "log10_rate_constant_per_s": {"rev-vdW-DF2": [10.8, 11.2, 11.4], "r²SCAN+rVV10": [10.2, 10.7, 11.1], "optB88-vdW": [10.6, 11.0, 11.3], "RPBE": [10.5, 10.9, 11.2], "range": [0.6, 0.5, 0.3], "range_without_RPBE": [0.6, 0.5, 0.3]}}}, "in_rev-vdW-DF2": {"apart": {"B2*": "B to 3 Mo (×2)", "B*": "B to 4 Mo"}, "along_the_path": {"before": {"eV_against_the_top_on_the_structures_mesh": -0.48, "parting_B1–B2_Å": 1.69, "bonded": "B to 3 Mo (×2)"}, "top": {"eV_against_the_top_on_the_structures_mesh": 0.0, "parting_B1–B2_Å": 2.58, "bonded": "B to 4 Mo (×2)"}, "after": {"eV_against_the_top_on_the_structures_mesh": -0.18, "parting_B1–B2_Å": 2.88, "bonded": "B to 5 Mo (×2)"}}, "at_the_top": {"bonds_to_the_slab_Å": {"B1–Mo(s)": [2.09, 2.1, 2.42, 2.48], "B2–Mo(s)": [2.09, 2.1, 2.42, 2.48]}, "bader_charge_e": -1.21, "bader_charges_e": {"B1": -0.6, "B2": -0.6}, "work_function_eV": {"clean": 4.84, "with_it": 5.07}, "d_band_centre_of_the_bonded_atoms_when_clean_eV": -0.21, "largest_move_of_a_slab_atom_Å": 0.18, "wavenumbers_cm-1": "132 282 490 508 551 557", "structure_Å": "B1 0.00 0.00 1.24; B2 2.58 0.09 1.24; Mo(s) -1.07 -1.34 0.02; Mo(s) -1.80 1.28 0.11; Mo(s) 1.61 -1.35 0.06; Mo(s) 0.96 1.43 0.06; Mo(s) 4.37 -1.19 0.11; Mo(s) 3.64 1.42 0.02"}}, "doubts": ["Some of these results are doubtful; see the notes after them."], "notes_on_the_results": {"doubts": ["On a rigid slab the saddle has no imaginary mode, so its lowest one is left out of the rates."]}, "run_times": ["a search for a fragment's poses with the learned potential PET-MAD (66 atoms): 62 s on 16 vCPUs (AMD EPYC).", "a search for a step's saddles with the learned potential PET-MAD (66 atoms): 464 s on 16 vCPUs (Intel Xeon).", "rev-vdW-DF2 search for a saddle and its ends in our DFT code, with the learned potential PET-MAD choosing the steps, 2 runs (66 atoms): 501 to 1,233 s each on 16 vCPUs (AMD EPYC, Intel Xeon).", "rev-vdW-DF2 relaxation of a slab in our DFT code (64 atoms): 29 s on 16 vCPUs (AMD EPYC).", "rev-vdW-DF2 single point on a slab in our DFT code, with a search for lower electronic states, 3 runs (64 to 66 atoms): 19 to 371 s each on 16 vCPUs (AMD EPYC, Intel Xeon).", "r²SCAN+rVV10 single point on a slab in our DFT code, with a search for lower electronic states, 2 runs (64 to 66 atoms): 123 to 133 s each on 16 vCPUs (AMD EPYC).", "optB88-vdW single point on a slab in our DFT code, with a search for lower electronic states, 2 runs (64 to 66 atoms): 37 to 51 s each on 16 vCPUs (AMD EPYC).", "RPBE single point on a slab in our DFT code, with a search for lower electronic states, 2 runs (64 to 66 atoms): 32 to 52 s each on 16 vCPUs (AMD EPYC).", "searches for saddles and their ends with a learned potential, and not DFT (66 atoms): 6 s on one shared H100.", "rev-vdW-DF2 force constants of an adsorbate by finite differences in our DFT code (66 atoms): 162 s on 16 vCPUs (AMD EPYC)."]}